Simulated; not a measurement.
{"property": "core-level binding energies and their shifts (XPS)", "surface": "hydroxylated bixbyite Y₂O₃(111), with 3.1 bridging OH per nm²", "species": "What this step leaves on the surface.", "step": "First ligand exchange, on hydroxylated bixbyite Y₂O₃(111), with 3.1 bridging OH per nm²: MoO₂Cl₂ binds at O–H and loses Cl as HCl", "equation": "O–H* + MoO₂Cl₂ → O–MoO₂Cl* + HCl", "notation": "A star marks what is bound to the surface.", "molecules": ["MoO₂Cl₂, dichlorodioxomolybdenum", "HCl, hydrogen chloride"], "structure_from": "r²SCAN+rVV10 in our DFT code relaxed it, after a search with a learned potential. In that functional the step's energy is -1.41 eV, where a negative one is downhill. That doesn't show that the step occurs, and the product may have lower forms.", "series": ["Core levels after a step on several surfaces: MoO₂Cl₂ binds at X–H and loses Cl as HCl, changing the surface"], "slab": "The slab was cut from the bulk crystal, with 3 trilayers, of which the lowest is held. Water was split on it, at places that were sought with the learned potential PET-MAD and ranked in r²SCAN+rVV10. Its back has the same ending, which is held too. Here its cell has 80 O, 48 Y, 11 H, Mo and Cl in all, on 1.94 nm², which makes 0.52 of the added species per nm².", "definition": "A binding energy is the energy that takes one electron out of that atom's core shell, with the other electrons relaxed and the nuclei held, as in the main line of an X-ray photoelectron spectrum (XPS). It counts from the clean face's vacuum level, with the substrate's own lines held where they are on the clean face, as spectra are aligned in practice. A measured spectrum counts from the sample's Fermi level, and so lies several eV lower, so it's the distances between the lines here, the substrate's included, that compare with one. A shift is this line less the other, so that a positive one is a higher binding energy. Its initial-state part is the change in the depth of the shell's Kohn–Sham level without a hole, and its final-state part is the rest, which is negative where the hole is better screened. Satellites, multiplets and vibrations are left out.", "method": "Plane-wave PAW DFT in VASP 6.6.1, in r²SCAN, HSE06 and PBEsol, all on that one structure, with a cutoff of 450 eV, real-space projectors, Gaussian smearing of 0.05 eV, the Γ point, and the Coulomb kernel cut off across the vacuum. The PAW files are O, Y_sv, H, Mo_sv and Cl_GW. Each energy is the difference of two self-consistent total energies, with and without the hole (ΔSCF). The hole is spherical and has no spin, and the rest of the core is frozen. The runs have no spin. The electron leaves the slab. Our own classical correction turns the thin slab, with a hole in every cell, into a thick solid with one hole. It treats the hole as a charge in a layered dielectric (after Komsa and Pasquarello, Phys. Rev. Lett. 110, 095505, 2013), whose permittivity is the slab's own answer to a field in r²SCAN. With a hole the bands' fillings are held, with few or no empty bands, so VASP's warnings of too few bands and of their order are expected. The energy is minimised until a step gains under 3 meV, or for at most 16 steps (twice, if those still gain over 30), in PBEsol from the ground state's orbitals, and then in each other functional from the last one's. That aims at the state which grows out of the ground state, though where the hole pulls an empty level down, electrons can drift into it. Charges are Bader's, from critic2, and count the hole's own. They're only a rough guide to a shift, since a hole makes its atom's basin swell, and the border between two atoms of one element moves easily. So a species' gain of Bader electrons overstates what the hole draws from the slab, most of all where its atom is bonded to the surface. A bond here is a distance within about 0.4 Å of the sum of two covalent radii.", "scale": "", "known_errors": "Our lab check was on OH, water and small molecules on oxides, half of them on TiO₂. r²SCAN missed 14 measured shifts between two lines of one element in one sample by 0.30 eV on average, or 11% of their mean size (HSE06 by 0.31 eV and PBEsol by 0.29 eV), and by 1.1 at most, and had the right sign in 14 of the 14 of 0.2 eV or more. It missed 4 distances between lines of unlike elements by 0.34 eV on average, or 0.16% (HSE06 by 0.26 eV and PBEsol by 0.53 eV), and by 0.5 at most. That met our own marks. It had no case like this one, with such a species on this sort of substrate, so these values' errors may be larger. A transition metal's own line in a compound is less sure: r²SCAN missed 6 measured shifts of Ti, Cr, Fe and Co between gases by 0.45 eV on average, or 18% (HSE06 by 0.30 eV). The scale of Mo and Y is set in a metallic crystal, and carries over to other materials less well. On such scales r²SCAN's binding energies of gases were off from measurements by -0.1 to +0.1 eV for Sn, -1.2 to -0.3 eV for Ti, -1.1 to -0.3 eV for Cr, +0.3 to +0.4 eV for Fe and +0.2 to +0.9 eV for Co (at most 0.3%), and no other element was tested. A distance between such a line and another element's has that error too, and shifts between like compounds should be surer. On the molecules by which we chose the PAW files, r²SCAN's shifts differed on average from those of all-electron PySCF, whose whole core relaxes, by 0.17 eV for Mo (3%; 4 molecules; 0.04 eV in the final-state part alone), 0.03 eV for O (2%; 8 molecules; 0.05 eV in the final-state part alone), 0.09 eV for Cl (3%; 7 molecules; 0.03 eV in the final-state part alone) and 0.01 eV for Y (1%; 3 molecules; 0.03 eV in the final-state part alone). In tests on a few insulators and semiconductors, a line moved by 0.03 eV on average and 0.16 at most with the holes twice as far apart, at the same coverage (21 holes, in PBEsol); by 0.03 eV on average and 0.10 at most with a thicker slab (9 holes, in PBEsol); by 0.01 eV on average and 0.08 at most with a finer k-mesh (15 holes, in PBEsol); by 0.03 eV on average and 0.13 at most with a cutoff of 600 eV and exact projectors (9 holes, in r²SCAN). Between our thin slabs of one compound, the distance of the substrate's own lines from each other varies by up to about 0.4 eV (0.7 in SrTiO₃). No shift of a surface species from a free molecule was checked against measurements, and such a one also has the error of the face's vacuum level. The lines are for this coverage, and include the field of the species in the other cells. In three PBEsol tests outside metals, a quarter of the coverage moved a line by 0.14 to 0.37 eV, or 14 to 27% of the species' change to the vacuum level. A line also depends on its structure: bonds 0.02 Å shorter moved one molecule's Hf 4f by 0.22 eV.", "substrate": {"about": "Its own lines are of a hole on one atom near the clean slab's middle, which is only 4 Å under its outermost atoms, moved by their initial-state shifts to the mean of that element's atoms there.", "binding_energy_eV": {"Y 3d5/2": {"r²SCAN": 159.92, "HSE06": 160.01, "PBEsol": 159.85}, "O 1s": {"r²SCAN": 532.89, "HSE06": 532.81, "PBEsol": 533.15}}, "standard_deviation_of_those_atoms'_levels_in_r²SCAN_eV": {"Y": 0.16, "O": 0.09}, "electronic_permittivity_in_the_slab's_middle_in_r²SCAN": 3.9, "change_of_the_vacuum_level_from_the_clean_face's_in_r²SCAN_eV": 0.37}, "lines": [{"line": "Mo 3d5/2", "atom": "Mo1", "which_is": "Mo in ClMoO2, bonded to 2 O and Cl, and to O of the surface", "atoms_like_it_with_itself": 1, "bond_lengths_ang": {"O": [1.72, 1.73], "Cl": [2.27], "surface O": [1.74]}, "height_over_the_clean_face's_outermost_heavy_atom_ang": 1.6, "rerun": "So r²SCAN and HSE06 were run again from r²SCAN's own ground state, which stops sooner, with less of that transfer, and those are the values here. Where a transfer is real, the first value may be the better one. PBEsol's correction for the images takes the new dipole too. At first r²SCAN gave 236.68 eV.", "doubt": "Its energy was slow to settle, probably as electrons drifted into a level that the hole pulls down. So every functional's value may include some or all of that transfer, and a measured line may be split, or lie higher. The functionals differ by over 1 eV, which is far more than usual.", "binding_energy_eV": {"r²SCAN": 236.87, "HSE06": 237.74, "PBEsol": 236.33}, "shifts": [{"from": "free MoO2Cl2's Mo bonded to 2 O and 2 Cl", "eV": {"r²SCAN": -2.74, "HSE06": -2.53, "PBEsol": -2.81}, "initial-state_part_in_r²SCAN_eV": -1.04, "final-state_part_in_r²SCAN_eV": -1.7}], "in_r²SCAN": {"bader_charge_without_and_with_the_hole_e": [2.55, 2.23], "species'_gain_of_bader_electrons_with_the_hole": 0.73, "correction_for_the_hole's_images_already_included_eV": 1.82}}, {"line": "O 1s", "atom": "O2", "which_is": "O in ClMoO2, bonded to Mo, and to Y of the surface", "atoms_like_it_with_itself": 2, "bond_lengths_ang": {"Mo": [1.73], "surface Y": [2.43]}, "height_over_the_clean_face's_outermost_heavy_atom_ang": 0.8, "doubt": "Its energy was slow to settle, probably as electrons drifted into a level that the hole pulls down. So every functional's value may include some or all of that transfer, and a measured line may be split, or lie higher. ", "binding_energy_eV": {"r²SCAN": 535.74, "HSE06": 535.85, "PBEsol": 535.79}, "shifts": [{"from": "the substrate's own line", "eV": {"r²SCAN": 2.84, "HSE06": 3.04, "PBEsol": 2.64}, "initial-state_part_in_r²SCAN_eV": 2.84, "final-state_part_in_r²SCAN_eV": 0.0}, {"from": "free MoO2Cl2's O bonded to Mo", "eV": {"r²SCAN": -2.66, "HSE06": -2.59, "PBEsol": -2.68}, "initial-state_part_in_r²SCAN_eV": -1.42, "final-state_part_in_r²SCAN_eV": -1.24}], "in_r²SCAN": {"bader_charge_without_and_with_the_hole_e": [-0.97, -0.63], "species'_gain_of_bader_electrons_with_the_hole": 0.38, "correction_for_the_hole's_images_already_included_eV": 1.9}}, {"line": "Cl 2p3/2", "atom": "Cl3", "which_is": "Cl in ClMoO2, bonded to Mo", "atoms_like_it_with_itself": 1, "bond_lengths_ang": {"Mo": [2.27]}, "height_over_the_clean_face's_outermost_heavy_atom_ang": 3.8, "doubt": "Its energy was slow to settle, probably as electrons drifted into a level that the hole pulls down. So every functional's value may include some or all of that transfer, and a measured line may be split, or lie higher. ", "binding_energy_eV": {"r²SCAN": 204.57, "HSE06": 204.73, "PBEsol": 204.53}, "shifts": [{"from": "free MoO2Cl2's Cl bonded to Mo", "eV": {"r²SCAN": -1.98, "HSE06": -1.86, "PBEsol": -2.04}, "initial-state_part_in_r²SCAN_eV": -1.03, "final-state_part_in_r²SCAN_eV": -0.95}], "in_r²SCAN": {"bader_charge_without_and_with_the_hole_e": [-0.52, 0.13], "species'_gain_of_bader_electrons_with_the_hole": 0.3, "correction_for_the_hole's_images_already_included_eV": 2.11}}, {"line": "Y 3d5/2", "atom": "Y4", "which_is": "surface Y bonded to 5 O, and to O of the species", "atoms_like_it_with_itself": 2, "bond_lengths_ang": {"O": [2.17, 2.24, 2.27, 2.32, 2.35], "species O": [2.42]}, "height_over_the_clean_face's_outermost_heavy_atom_ang": -1.3, "binding_energy_eV": {"r²SCAN": 160.11, "HSE06": 160.22, "PBEsol": 160.03}, "shifts": [{"from": "the substrate's own line", "eV": {"r²SCAN": 0.19, "HSE06": 0.2, "PBEsol": 0.17}, "initial-state_part_in_r²SCAN_eV": 0.14, "final-state_part_in_r²SCAN_eV": 0.05}], "in_r²SCAN": {"bader_charge_without_and_with_the_hole_e": [2.22, 2.55], "correction_for_the_hole's_images_already_included_eV": 1.69}}, {"line": "O 1s", "atom": "O5", "which_is": "surface O bonded to Y, and to Mo of the species", "atoms_like_it_with_itself": 1, "bond_lengths_ang": {"Y": [2.4], "species Mo": [1.74]}, "height_over_the_clean_face's_outermost_heavy_atom_ang": 1.0, "doubt": "Its energy was slow to settle, probably as electrons drifted into a level that the hole pulls down. So every functional's value may include some or all of that transfer, and a measured line may be split, or lie higher. ", "binding_energy_eV": {"r²SCAN": 535.75, "HSE06": 535.87, "PBEsol": 535.8}, "shifts": [{"from": "the substrate's own line", "eV": {"r²SCAN": 2.86, "HSE06": 3.06, "PBEsol": 2.66}, "initial-state_part_in_r²SCAN_eV": 2.86, "final-state_part_in_r²SCAN_eV": 0.0}], "in_r²SCAN": {"bader_charge_without_and_with_the_hole_e": [-1.0, -0.65], "correction_for_the_hole's_images_already_included_eV": 1.9}}], "agreement_of_the_functionals": {"shifts_whose_sign_they_agree_on": 6, "shifts_whose_sign_they_disagree_on": 0, "their_mean_span": "0.23 eV, or 10% of the shifts' mean size"}, "clean_face's_top_atoms'_binding_energies_in_r²SCAN_eV": ["O bonded to H and 3 Y, 0.0 Å deep: 535.30", "O bonded to H and 3 Y, 0.1 Å deep: 535.96", "Y bonded to 6 O, 1.6 Å deep: 160.32", "O bonded to 3 Y, 0.6 Å deep: 532.53", "Y bonded to 5 O, 1.2 Å deep: 160.03", "O bonded to 4 Y, 1.8 Å deep: 532.79"], "structure": {"about": "In Å, with z along the outward normal. The atoms with lines are numbered, and the rest of the species and the slab's nearest atoms follow.", "cell_ang": [[14.966, 0.0, 0.0], [-7.483, 12.961, 0.0], [0.0, 0.0, 24.0]], "atoms": ["Mo1 0.00 0.00 0.00", "O2 1.38 0.72 -0.77", "Cl3 0.19 0.05 2.26", "Y4 -0.22 -2.41 -2.87", "O5 -1.42 0.84 -0.55", "O -0.13 -1.61 -0.59", "O 1.50 -3.67 -2.43", "O -0.13 -2.63 -5.10", "O -2.09 -3.60 -2.39", "O -1.88 -0.95 -3.54", "O 1.59 -0.99 -3.36", "Y -2.39 1.01 -2.74", "Y 1.66 1.27 -3.12", "H -2.06 3.19 -0.82", "O -2.22 3.27 -1.76", "O 1.60 3.42 -2.47", "O -0.50 1.81 -3.66", "O -4.22 -0.12 -2.24", "Y 1.41 -1.10 -5.71", "Y -2.09 -1.49 -5.72", "Y 3.31 -2.56 -3.10"]}, "run_times": ["the ground state of a slab in VASP, in PBEsol and then r²SCAN and then HSE06, with its answer to a field (141 atoms): 4,611 s on 16 vCPUs (AMD EPYC).", "a core hole of a slab in VASP, in PBEsol and then r²SCAN and then HSE06, 5 runs (141 atoms): 3,310 to 5,231 s each on 16 vCPUs (AMD EPYC, Intel Xeon).", "a core hole of a slab in VASP, in r²SCAN and then HSE06 (141 atoms): 4,878 s on 16 vCPUs (Intel Xeon)."]}